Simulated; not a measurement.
{"formula": "Eu(BF4)2", "space_group": "C2/m", "property": "electric field gradients and quadrupole couplings", "method": {"name": "r²SCAN", "program": "dft", "known_error": "In our tests on 74 crystals, none a known magnet or with a U, 83 quadrupole couplings lay typically 10% from the measured ones, but small ones can be far off, and in four salts with nearly degenerate d orbitals Fe's Mössbauer splittings were mostly 1.6 to 3 times too large."}, "notes": ["The gradients are for atoms at rest. Vzz is the tensor's principal value of largest size. A coupling is the size of eQVzz/h, for the isotope's tabulated quadrupole moment Q (Stone, IAEA, INDC(NDS)-0833, 2021). A site's number counts its element's sites in the structure's order.", "Spin–orbit coupling is left out, which can move the gradients at and beside Eu. In our tests it moved some heavy elements' by next to nothing, and Bi's in Bi₂Se₃ by over half.", "We haven't compared a gradient at Eu with measurement, so the known error doesn't cover it.", "The gradients are those of the magnetic state, whose order, uneven filling of the orbitals or slight distortion can give a site a gradient or an asymmetry that the structure's symmetry forbids. Where it makes a site's atoms differ, the largest is given. An NQR line leaves out the hyperfine field of that order, which would split it.", "The remaining notes are on the crystal's structure and ground state.", "r²SCAN can make the volume of a compound of divalent Eu 5% too small.", "Going by its formulas, the lowest mixture of competing phases holds more trivalent Eu than the crystal does. r²SCAN binds that ion too weakly, and so puts the crystal too low against that mixture, by up to about 20 meV per atom.", "r²SCAN puts europium's filled 4f states too high, so the real gap may be much wider than r²SCAN's.", "r²SCAN can choose the wrong magnetic order, or give one to a crystal that really has none."], "caution": "Some of these results are doubtful; see the notes after them.", "values": {"sites": {"Eu": {"Vzz_1e21_V_per_m2": -13.7, "asymmetry": 0.71, "isotope": "151Eu", "quadrupole_coupling_size_MHz": 299, "highest_NQR_line_MHz": 83.0}, "B": {"Vzz_1e21_V_per_m2": 0.097, "asymmetry": 0.88, "Vzz_axis": "towards a neighbouring F", "isotope": "11B", "quadrupole_coupling_size_MHz": 0.096, "highest_NQR_line_MHz": 0.054}, "F1": {"Vzz_1e21_V_per_m2": 16.1, "asymmetry": 0.02}, "F2": {"Vzz_1e21_V_per_m2": 14.1, "asymmetry": 0.29}, "F3": {"Vzz_1e21_V_per_m2": 15.5, "asymmetry": 0.08}}}, "structure": {"cell": {"a": 11.954, "b": 4.895, "c": 4.647, "beta": 111.43}, "sites": [["Eu", "2a", 0, 0, 0], ["B", "4i", 0.347, 0, 0.3979], ["F", "4i", 0.2227, 0, 0.3151], ["F", "4i", 0.403, 0, 0.7241], ["F", "8j", 0.1165, 0.2658, 0.716]], "relaxed_in": "r²SCAN", "starting_structure": "a calculated one, made by putting other elements into a structure from the Materials Project or the Crystallography Open Database and relaxing it with the learned potential PET-OMat"}, "ground_state": {"method": "r²SCAN", "program": "dft", "energy_above_hull_meV_per_atom": 0, "magnetic_order": "ferromagnetic", "kind_of_order_is_decided_in_this_method": false}, "notes_on_the_results": {"notes": ["By Löwdin's projections, B's p orbital along the axis of Vzz holds 0.51 electrons, and the two across it 0.52 each on average. These counts move charge from anions to cations, so they compare only between sites with like neighbours, and to about 0.03 electron. In our tests an imbalance of under 0.2 electron followed the gradient poorly.", "Where the asymmetry is near 1, Vzz's sign and axis say little.", "The remaining notes are on the crystal's structure and ground state.", "The magnetic order is undecided, since the lowest states are too close to rank with confidence.", "The gap depends on the order: in r²SCAN and on the same k-points, another state, with opposed spins and no net moment, has a gap that is 0.14 eV wider."]}, "run_times": {"this_property": ["r²SCAN single point with electric field gradients (11 atoms, 336 k-points, spin-polarised): 30 s on 16 vCPUs (Intel Xeon).", "r²SCAN single point (11 atoms, 336 k-points, spin-polarised): 19 s on 16 vCPUs (AMD EPYC).", "Together these used 13 vCPU-minutes."]}}